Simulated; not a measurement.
{"formula": "YPdGe", "space_group": "Imm2", "property": "surface energy and work function", "of": {"face": "(1 0 0)", "termination": "YPdGe, with YPdGe at 2.19 Å beneath it as cut"}, "method": {"name": "r²SCAN on a slab", "program": "dft", "known_error": "In our r²SCAN tests, work functions were 0.2 eV too low on average and up to 0.7 (37 faces of 16 crystals), and five elements' mean surface energies within 21% of measurement; compounds' are untested."}, "notes": ["The surface stress is rough: in our test on one face of a metal, it went from 0.8 to 1.9 N/m with the mesh and the thickness.", "The slab is bare and stoichiometric. A learned potential (PET-OMat) chose its cut and starting positions, from which r²SCAN relaxed it. A reconstruction may have been missed, and no other thickness was tried."], "structure": {"cell": {"a": 4.379, "b": 21.073, "c": 7.587}, "sites": [["Y", "2a", 0, 0, 0], ["Y", "2b", 0, 0.5, 0.0838], ["Y", "4d", 0, 0.1665, 0.0839], ["Y", "4d", 0, 0.3327, 0.0083], ["Pd", "4d", 0, 0.0719, 0.3725], ["Pd", "4d", 0, 0.233, 0.7164], ["Pd", "4d", 0, 0.396, 0.3768], ["Ge", "4d", 0, 0.0944, 0.7044], ["Ge", "4d", 0, 0.2647, 0.3872], ["Ge", "4d", 0, 0.4356, 0.7038]], "relaxed_in": "r²SCAN", "starting_structure": "a calculated one from the Materials Project", "slab": {"atoms": 90, "thickness_A": 10.9, "surface_cell": {"a": 7.59, "b": 21.07, "gamma": 90.0}}}, "values": {"surface_energy_J_per_m2": 1.51, "work_function_eV": 4.01, "tensile_surface_stress_averaged_over_directions_N_per_m": 1.8, "outer_atoms_move_out_from_slab_middle_A": {"Pd": {"least": -0.18, "greatest": -0.08}, "Ge": {"least": 0.06, "greatest": 0.17}, "Y": -0.14}}, "ground_state": {"method": "r²SCAN", "program": "dft", "energy_above_hull_meV_per_atom": 0, "magnetic_order": "none"}, "notes_on_the_results": {"notes": ["The cut breaks 15.0 Y–Ge (3.01 to 3.20 Å), 15.0 Y–Pd (3.00 to 3.24 Å) and 7.5 Pd–Ge (2.54 to 2.56 Å) bonds per nm², for the two new faces together."]}, "run_times": {"this_property": ["The learned potential PET-OMat, first guess at the structure, which DFT may not use (18 atoms): 9 s on 4 vCPUs (AMD EPYC).", "The learned potential PET-OMat, screening and relaxations of candidate slabs, 3 runs (at most 112 atoms): from 44 s (1 face) to 3.5 min (15 faces) on 16 vCPUs, summing to 5.0 min.", "r²SCAN relaxation in a fixed cell (36 atoms, 27 k-points, cell with vacuum, 5 steps): 75 s on 16 vCPUs (AMD EPYC).", "r²SCAN single point, 3 runs: from 92 s (18 atoms, 728 k-points) to 2.6 min (18 atoms, 676 k-points) on 16 vCPUs (AMD EPYC), summing to 6.2 min.", "r²SCAN relaxation in a fixed cell, 3 runs (cell with vacuum): from 35 s (18 atoms, 45 k-points, 5 steps) to 2.0 min (90 atoms, 10 k-points, 5 steps) on 16 vCPUs (AMD EPYC), summing to 3.4 min.", "r²SCAN single point, 5 runs: from 37 s (36 atoms, 56 k-points, cell with vacuum) to 3.7 min (90 atoms, 24 k-points, cell with vacuum) on 16 vCPUs (AMD EPYC), summing to 9.5 min.", "Together these used 6.8 vCPU-hours.", "These runs were for 4 cuts of its faces together."]}}